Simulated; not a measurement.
{"formula": "Fe2Pd9Cu", "space_group": "P4/mmm", "property": "plasma frequency and Fermi velocity", "method": {"name": "r²SCAN", "program": "The DFT code and BoltzTraP2 26.3.1", "known_error": "In our tests on 28 metals, its plasma frequencies missed the measured ones by 13% in the median and were mostly too high, most of all in the magnets Fe and FeSn, at 1.7 and 2.6 times the measured."}, "notes": ["BoltzTraP2 interpolated the bands from 14700 irreducible k-points. The sums over the Fermi surface are at 300 K, without spin–orbit coupling. The plasma frequency is Drude's, unscreened. All electrons are taken to have one mean free path λ, which isn't calculated. Correlations that make electrons heavier are left out.", "These are the figures of the magnetic order that is given, and can change much with that order.", "The remaining notes are on the crystal's structure and ground state.", "r²SCAN puts the magnetic metals Cr, Fe and Co too low in energy beside many of their compounds, so one that has been made can seem unstable, most of all where that element is among its competing phases.", "r²SCAN can give a metal moments that are too large, or that the real one lacks, and can choose the wrong order."], "values": {"plasma_frequency_eV": 5.28, "rms_fermi_velocity_1e5_m_per_s": 4.52, "resistivity_times_mean_free_path_1e-16_ohm_m2": 10.5, "lowest_plasma_frequency_eV": 5.05, "highest_plasma_frequency_eV": 5.39, "resistivity_times_mean_free_path_along_best_axis_1e-16_ohm_m2": 9.71, "resistivity_times_mean_free_path_along_worst_axis_1e-16_ohm_m2": 12.7, "spin_polarisation_of_current_percent": 45}, "structure": {"cell": {"a": 3.859, "c": 11.53}, "sites": [["Fe", "2g", 0, 0, 0.3293], ["Pd", "1c", 0.5, 0.5, 0], ["Pd", "2e", 0, 0.5, 0.5], ["Pd", "2h", 0.5, 0.5, 0.3342], ["Pd", "4i", 0, 0.5, 0.1681], ["Cu", "1a", 0, 0, 0]], "relaxed_in": "r²SCAN", "starting_structure": "a calculated one from the Alexandria database"}, "ground_state": {"method": "r²SCAN", "program": "dft", "energy_above_hull_meV_per_atom": 22, "magnetic_order": "ferromagnetic"}, "notes_on_the_results": {"notes": ["The plasma frequency is 5.39 eV in the ab plane and 5.05 along c, with a root mean square of 5.28.", "The resistivity times λ is 9.71 × 10⁻¹⁶ Ω m² in the ab plane and 12.7 along c, with a harmonic mean of 10.5.", "The mean plasma frequency is 4.49 eV for the majority spin and 2.77 eV for the minority spin, which add in squares. In these sums the two spins have 0.16 and 0.59 states per eV and atom, with root-mean-square velocities of 8.32 and 2.67 × 10⁵ m/s. With one relaxation time, the current's spin polarisation is 45%, in favour of the majority spin."]}, "run_times": {"this_property": ["r²SCAN single point with band energies, 81 runs (12 atoms, 648 k-points, spin-polarised): from 19 s to 81 s (both of those: bands at 320 k-points) on 16 vCPUs, summing to 43 min.", "BoltzTraP2, band interpolation and Boltzmann transport, 5 runs (12 atoms): from 21 s (20 bands, 56 irreducible k-points) to 63 s (23 bands, 1,944 irreducible k-points) on 4 vCPUs (AMD EPYC), summing to 3.0 min.", "BoltzTraP2, band interpolation and Boltzmann transport, 2 runs (12 atoms, 23 bands): 2.8 min (5,325 irreducible k-points) and 20 min (14,700 irreducible k-points) on 32 vCPUs.", "Together these used 24 vCPU-hours."]}}